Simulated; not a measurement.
{"formula": "Na4Ga3Ge3O12Br", "space_group": "P-43n", "property": "surface energy and band edges", "of": {"face": "(1 1 1)", "terminations": ["Na, with half a plane of O at 0.29 Å and 3 O at 0.55 Å beneath it as cut", "half a plane of O, with Br at 0.38 Å, 3 Na at 1.32 Å, Ga3Ge3 at 1.70 Å, 3 O at 1.93 Å, 3 O at 2.31 Å, 6 O at 2.61 Å and Na at 2.87 Å beneath it as cut"]}, "method": {"name": "r²SCAN on a slab", "program": "dft"}, "notes": ["The cut isn't flat, but goes round some atoms.", "The cut breaks 4.1 Ga–O (1.83 Å), 4.1 Na–O (2.29 Å) and 1.4 Na–Br (2.81 Å) bonds per nm², for the two new faces together.", "The slab's two sides differ, so its energy and stress are their means, and any pair of numbers is in the order of the terminations.", "The slab is bare and stoichiometric. A learned potential (PET-OMat) chose its cut.", "The remaining notes are on the crystal's structure and ground state.", "The gap in r²SCAN is typically 20 to 30% too narrow, by our tests."], "caution": "Some of these results are doubtful; see the notes after them.", "structure": {"cell": {"a": 9.176}, "sites": [["Na", "8e", 0.1768, 0.1768, 0.1768], ["Ga", "6c", 0.25, 0.5, 0], ["Ge", "6d", 0.25, 0, 0.5], ["O", "24i", 0.0787, 0.3604, 0.6467], ["Br", "2a", 0, 0, 0]], "relaxed_in": "r²SCAN", "starting_structure": "a calculated one from the Materials Cloud three-dimensional crystals database, as copied in the data set Massive Atomic Diversity", "slab": {"atoms": 138, "thickness_A": 15.9, "surface_cell": {"a": 12.98, "b": 12.98, "gamma": 60.0}}}, "values": {"mean_surface_energy_J_per_m2": null, "ionisation_energy_eV": null, "electron_affinity_eV": null}, "ground_state": {"method": "r²SCAN", "program": "dft", "energy_above_hull_meV_per_atom": 0, "magnetic_order": "none"}, "notes_on_the_results": {"notes": ["As cut, the slab has an electric field inside, from a polar cut or from charge that passes between its sides, and it wasn't relaxed. Another termination of this face needn't have one. Such a field tilts a slab's levels, and makes its energy depend on its thickness. So its figures are unreliable, and none is given as a value."], "on_the_method": {"known_error": "None applies, since it gives no value."}}, "run_times": {"this_property": ["The learned potential PET-OMat, first guess at the structure, which DFT may not use (46 atoms): 10 s on 4 vCPUs (AMD EPYC).", "The learned potential PET-OMat, screening and relaxations of candidate slabs, 7 runs: from 8 s (at most 128 atoms) to 8.2 min (at most 200 atoms, 4 faces) on 16 vCPUs, summing to 29 min.", "r²SCAN relaxation in a fixed cell, 4 runs (4 k-points, cell with vacuum): from 1.9 min (92 atoms, 6 steps) to 6.1 min (138 atoms, 6 steps) on 16 vCPUs, summing to 17 min.", "r²SCAN single point, 17 runs: from 26 s (92 atoms, 2 k-points, cell with vacuum) to 27 min (230 atoms, 18 k-points, cell with vacuum) on 16 vCPUs, summing to 94 min.", "r²SCAN single point, 4 runs (46 atoms): from 35 s (24 k-points) to 96 s (20 k-points) on 4 vCPUs (Intel Xeon), summing to 4.5 min.", "r²SCAN single point with band energies, 2 runs (cell with vacuum): 6.3 min (138 atoms, 6 k-points, bands at 14 k-points) and 50 min (230 atoms, 4 k-points, bands at 12 k-points) on 16 vCPUs (Intel Xeon).", "r²SCAN single point with band energies, 2 runs (46 atoms, bands at 1 k-point): 21 s (2×2×2 k-mesh) and 30 s (3×3×3 k-mesh) on 4 vCPUs (Intel Xeon).", "HSE06 single point, 3 runs: from 24 s (46 atoms, 2×2×2 k-mesh) to 3.2 min (138 atoms, 1 k-point, cell with vacuum) on 16 vCPUs, summing to 6.8 min.", "Together these used 55 vCPU-hours.", "These runs were for 6 cuts of its faces together."]}}